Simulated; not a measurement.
{"formula": "Fr2NiCl4", "space_group": "I4/mmm", "property": "relaxed structure and formation energy", "method": {"name": "r²SCAN+U+rVV10 (U = 2.4 eV on Ni)", "program": "dft", "known_error": "On oxides and halides with a U in our tests, it missed measured formation enthalpies by 0.03 eV per atom and volumes by 2% on average."}, "notes": ["DFT took every step of the relaxation. No distortion of lower symmetry was looked for, except any that an order of spins or orbitals brings, so the crystal may be unstable against one.", "The values with spin–orbit coupling rest on a further run, with no atom moved and the spins started along c. All the others leave it out.", "The hull is built from a list of measured and predicted phases of these elements, in the same method. Most of those were relaxed by a learned potential and then loosely by DFT, which in a few left the potential's cell as it was.", "The energies of the metals with a U, and of O₂, F₂ and Cl₂, each have a shift that is fitted to measured formation enthalpies.", "A label such as Cl1 counts that element's sites, in the structure's order.", "The formation energy is relative to bcc Fr (a calculated form, as the solid has never been made), Ni's fitted energy and Cl₂'s fitted energy.", "Nearly all the compounds of Fr from which the hull is built are copies of like elements' compounds, so a missing competing phase is likelier than usual.", "Francium has no stable isotope, so this crystal is radioactive.", "Its gap is called direct or indirect in the zone of the magnetic cell, which is twice as large as the crystal's primitive cell and folds its bands.", "In our tests on five chlorides and bromides, the gap in r²SCAN with a U was up to 1.5 eV too narrow.", "r²SCAN+U+rVV10 can choose the wrong magnetic order, or give one to a crystal that really has none."], "values": {"formation_energy_eV_per_atom": -1.722, "energy_above_hull_meV_per_atom": 41, "band_gap_eV": 3.1, "gap_is_direct": false, "least_direct_gap_eV": 3.15, "density_g_per_cm3": 5.06, "volume_Å3_per_atom": 30.33, "magnetic_order": "antiferromagnetic", "kind_of_order_is_decided_in_this_method": true, "net_moment_μB_per_formula_unit": 0.0, "formation_energy_with_spin_orbit_eV_per_atom": -1.723, "band_gap_with_spin_orbit_eV": 3.05, "dimensions_of_bonding": 3, "is_polar": false, "nearest_neighbours_Å": {"Ni–Cl": 2.37, "Fr–Cl": 3.52}, "neighbours": {"Fr": "9 Cl (4 at 3.52, 4 at 3.55 and 1 at 3.57 Å)", "Ni": "6 Cl (2 at 2.37 and 4 at 2.51 Å) [NiCl₆ octahedron]", "Cl1": "2 Ni at 2.51 Å (180° apart) and 4 Fr at 3.52 Å", "Cl2": "1 Ni at 2.37 Å and 5 Fr (4 at 3.55 and 1 at 3.57 Å)"}, "lowest_mixture_of_other_formulas": [{"formula": "FrNiCl3", "space_group": "P6_3/mmc", "share_of_atoms": 0.714, "formation_energy_eV_per_atom": -1.585, "structure_is_by_analogy": true}, {"formula": "FrCl", "space_group": "Pm-3m", "share_of_atoms": 0.286, "formation_energy_eV_per_atom": -2.21, "structure_is_by_analogy": true}], "energy_above_that_mixture_meV_per_atom": 41}, "structure": {"cell": {"a": 5.025, "c": 16.814}, "sites": [["Fr", "4e", 0, 0, 0.3533], ["Ni", "2a", 0, 0, 0], ["Cl", "4c", 0, 0.5, 0], ["Cl", "4e", 0, 0, 0.1409]], "relaxed_in": "r²SCAN+U+rVV10 (U = 2.4 eV on Ni)", "before_relaxation": {"source": "a guess, made by putting other elements into another crystal's structure, with its cell estimated from like compounds, by learned potentials and a fit to DFT's volumes", "space_group": "I4/mmm", "cell": {"a": 5.101, "c": 16.895}, "sites": [["Fr", "4e", 0, 0, 0.3568], ["Ni", "2a", 0, 0, 0], ["Cl", "4c", 0, 0.5, 0], ["Cl", "4e", 0, 0, 0.143]]}}, "notes_on_the_results": {"notes": ["Through its 6 Cl, Ni shares corners with 4 Ni (Ni–Cl–Ni 180°). That count leaves out Fr.", "Another structure of this formula, one built by analogy with a form of Cs₂CoCl₄, in space group Pnma, lies 14 meV per atom above the crystal.", "The relaxed crystal is itself among the listed phases, one built by analogy with a form of Cs₂MnCl₄.", "Occupations of the d shells' natural orbitals, out of 1 for each spin, with U = 2.4 eV on Ni: Ni, majority 1.00 × 3, 0.99 × 2 and minority 1.00 × 3, 0.18, 0.14."]}, "run_times": {"relaxation_and_ground_state": ["r²SCAN+U+rVV10 single point, 8 runs: from 14 s (7 atoms, 75 k-points, light settings) to 68 s (7 atoms, 243 k-points, spin-polarised) on 4 vCPUs (Intel Xeon), summing to 5.0 min.", "r²SCAN+U+rVV10 single point, 2 runs (14 atoms, spin-polarised): 13 s (36 k-points, light settings) and 28 s (120 k-points) on 16 vCPUs (Intel Xeon).", "r²SCAN+U+rVV10 relaxation, 2 runs (spin-polarised, 4 steps): 30 s (7 atoms, 75 k-points) and 53 s (14 atoms, 24 k-points) on 16 vCPUs (Intel Xeon).", "r²SCAN+U+rVV10 single point with band energies, 4 runs (14 atoms, spin-polarised): from 31 s (16 k-points, bands at 12 k-points) to 43 s (120 k-points, bands at 46 k-points) on 16 vCPUs (Intel Xeon), summing to 2.4 min.", "r²SCAN+U+rVV10+SOC single point with band energies (14 atoms, 16 k-points, bands at 12 k-points): 1.7 min on 16 vCPUs (Intel Xeon).", "Together these used 2.0 vCPU-hours."]}}